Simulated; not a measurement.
{"formula": "Ca3Ni4Ge4", "space_group": "Immm", "property": "optical response and colour of a metal", "method": {"name": "r²SCAN", "program": "dft", "known_error": "In our tests on 21 metals, its reflectance near 633 nm missed the measured one by 4 percentage points in the median, but by 19 to 28 in copper, TiN and AuAl₂, and in an earlier test by 38 in VN."}, "notes": ["The spectrum is that of independent particles, without local fields or spin–orbit coupling. The free electrons' damping isn't calculated, but taken as 0.1 eV. The transitions between bands are smeared by 0.1 eV, and their lifetimes, which would smooth peaks and dips, are left out.", "A reflectance is a flat surface's at normal incidence, and the colour is that of its mirror reflection in daylight. They and ε are means over polarisations. The film is free-standing and has that mean ε, and the sunlight is AM1.5G. The sphere is far smaller than the wavelength, and a value for a range is a mean over photon energy.", "The lowest plasmon is taken as the first energy at which ε₁ rises through zero with an ε₂ under 2, or under 5 if that zero is sharp. The strongest peak of energy loss can lie far higher. Over 8 eV ε₁ often grazes zero, so the plasmon can be many eV wide, and another zero could have counted. Its energy hasn't been tested against measurement."], "values": {"unscreened_plasma_energy_of_free_electrons_eV": 3.93, "least_unscreened_plasma_energy_over_polarisations_eV": 2.57, "polarisation_of_plasmon_and_onset": "along a", "lowest_plasmon_eV": 14.73, "interband_onset_eV": null, "reflectance_percent": {"450 nm": 47, "550 nm": 52, "633 nm": 58, "650 nm": 58}, "permittivity_at_633_nm": {"ε1": -5.1, "ε2": 10}, "interband_ε2": {"0.5 eV": 79, "0.75 eV": 35, "1 eV": 29, "1.25 eV": 24, "1.5 eV": 16, "2 eV": 10, "3 eV": 6.7, "5 eV": 6.3}, "plasmonic_quality_−ε1/ε2_at_633_nm": 0.49, "colour_CIELAB": {"L*": 78, "a*": 3, "b*": 7, "C*": 7}, "sunlight_absorbed_by_an_opaque_piece_percent": 41, "daylight_through_a_10_nm_film_percent": 41, "width_of_hyperbolic_range_eV": 0.0, "absorption_of_a_small_sphere_in_water_um2_per_um3": {"400 to 700 nm": 28, "700 to 1350 nm": 7.2}, "mean_interband_ε2_from_800_to_2500_nm": 32}, "structure": {"cell": {"a": 4.065, "b": 4.155, "c": 23.51}, "sites": [["Ca", "2a", 0, 0, 0], ["Ca", "4j", 0.5, 0, 0.1482], ["Ni", "4i", 0, 0, 0.2484], ["Ni", "4j", 0.5, 0, 0.3996], ["Ge", "4i", 0, 0, 0.4473], ["Ge", "4j", 0.5, 0, 0.3002]], "relaxed_in": "r²SCAN", "starting_structure": "a guess, made by putting other elements into a known structure and scaling its cell"}, "ground_state": {"method": "r²SCAN", "program": "dft", "energy_above_hull_meV_per_atom": 27, "magnetic_order": "none"}, "notes_on_the_results": {"notes": ["The free electrons' plasma energy is 3.93 eV (4.8 along a, 4.1 along b and 2.6 along c). The plasmon is given for light polarised along a, where the crystal conducts best. That polarisation's ε₁ first rises through zero at 3.43 eV, but with an ε₂ of 5.1 that is too damped to count as a plasmon. The lowest zero that is sharp, or has little loss, is the plasmon at 14.73 eV.", "For light polarised along a, the ε₂ of the transitions between bands is already over 1 at 0.3 eV, the lowest energy that is looked at, so no onset is given. A clear window, in which it stays under 1 just above the plasmon, is looked for only where the plasmon lies under 5 eV.", "At 633 nm, by axis, ε is −8.0 + 11i along a, 5.7 + 11i along b and −13 + 9.2i along c. Depending on the polarisation, it reflects 62% along a, 38% along b and 75% along c, a contrast of 37 points.", "The absorption of a small sphere of it in water has no strong, clear peak between 0.5 and 5 eV, but rises to 56 μm² per μm³ by 5 eV. The sphere's plasmon needs ε₁ near −3.5 and a small ε₂.", "From 4.84 eV to 6.43 eV, ε₁ is negative for one polarisation and positive for another, and that is the widest of several such stretches. But to count as hyperbolic it has to be larger in size than ε₂ in both, and no such range is 0.05 eV wide. Within that stretch it comes nearest at 5.96 eV, where ε is 0.28 + 4.7i along a, 0.89 + 5.3i along b and −0.89 + 5.4i along c.", "The remaining notes are on the crystal's structure and ground state.", "The crystal lies 27 meV per atom above another structure of this formula, one from Alexandria in space group I-43m."]}, "run_times": {"this_property": ["r²SCAN single point with independent-particle optics (11 atoms, 288 k-points, 177 bands, k·p interpolation between the k-points): 5.7 min on 4 vCPUs (Intel Xeon)."]}}